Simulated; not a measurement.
{"formula": "Hf5TaRu6", "space_group": "Immm", "property": "relaxed structure and formation energy", "method": {"name": "r²SCAN", "program": "our DFT code", "known_error": "On alloys and other crystals with few anions or none in our tests, it missed measured formation enthalpies by 0.05 eV per atom and volumes by 1.5% on average. Its competing phases and elements may have used any of our builds. Put on one zero, their energies agreed within 0.13 meV per atom in nine of ten, but about one magnetic run in fifty ended in another state."}, "notes": ["A learned potential took the relaxation's first steps, and DFT finished it. No distortion of lower symmetry was looked for, except any that an order of spins or orbitals brings, so the crystal may be unstable against one.", "The values with spin–orbit coupling rest on a further run, with no atom moved. All the others leave it out. In our tests on six compounds, our DFT code and VASP differed by 0.01 eV per atom on average in the coupling's effect on the formation energy.", "The hull is built from a list of measured and predicted phases of these elements, in the same method. Most of those were relaxed by a learned potential and then loosely by DFT, which in a few left the potential's cell as it was.", "In our tests the cohesive energies of 22 transition metals missed by 0.4 eV per atom on average, and a compound carries its elements' errors in proportion.", "The states at the Fermi level are averaged over about 0.1 eV.", "A label such as Hf1 counts that element's sites, in the structure's order.", "The formation energy is relative to hcp Hf, bcc Ta and hcp Ru.", "Our list of phases has no other structure of this formula, so none was compared."], "structure": {"cell": {"a": 4.548, "b": 6.431, "c": 13.642}, "sites": [["Hf", "2a", 0, 0, 0], ["Hf", "4i", 0, 0, 0.334], ["Hf", "4j", 0.5, 0, 0.1669], ["Ta", "2d", 0.5, 0, 0.5], ["Ru", "4h", 0, 0.2456, 0.5], ["Ru", "8l", 0, 0.2523, 0.1647]], "relaxed_in": "r²SCAN", "before_relaxation": {"source": "a guess, made by putting other elements into another crystal's structure, and relaxing or resizing it with learned potentials", "space_group": "Immm", "cell": {"a": 4.564, "b": 6.459, "c": 13.684}, "sites": [["Hf", "2a", 0, 0, 0], ["Hf", "4i", 0, 0, 0.3339], ["Hf", "4j", 0.5, 0, 0.1669], ["Ta", "2d", 0.5, 0, 0.5], ["Ru", "4h", 0, 0.2445, 0.5], ["Ru", "8l", 0, 0.2527, 0.1644]]}}, "values": {"formation_energy_eV_per_atom": -0.779, "energy_above_hull_meV_per_atom": 12, "cohesive_energy_eV_per_atom": 7.24, "band_gap_eV": 0.0, "states_at_fermi_level_per_eV_per_atom": 0.35, "unenhanced_sommerfeld_coefficient_mJ_per_K2_per_mol_of_atoms": 0.82, "density_g_per_cm3": 13.98, "volume_Å3_per_atom": 16.63, "magnetic_order": "none", "formation_energy_with_spin_orbit_eV_per_atom": -0.79, "band_gap_with_spin_orbit_eV": 0.0, "states_at_fermi_level_with_spin_orbit_per_eV_per_atom": 0.34, "dimensions_of_bonding": 3, "is_polar": false, "nearest_neighbours_Å": {"Ta–Ru": 2.75, "Hf–Ru": 2.76}, "neighbours": {"Hf1": "8 Ru (4 at 2.77 and 4 at 2.80 Å), 2 Ta at 3.22 Å and 4 Hf at 3.22 Å", "Hf2": "8 Ru (2 at 2.76, 4 at 2.78 and 2 at 2.82 Å), 2 Ta at 3.21 Å and 4 Hf at 3.22 Å", "Hf3": "8 Ru (4 at 2.79 and 4 at 2.80 Å) and 6 Hf at 3.22 Å", "Ta": "8 Ru (4 at 2.75 and 4 at 2.77 Å) and 6 Hf (4 at 3.21 and 2 at 3.22 Å)", "Ru1": "6 Hf (2 at 2.76 and 4 at 2.80 Å), 2 Ta at 2.77 Å and 6 Ru (1 at 3.16, 4 at 3.20 and 1 at 3.27 Å)", "Ru2": "1 Ta at 2.75 Å, 7 Hf at 2.77 to 2.82 Å and 6 Ru (1 at 3.19, 2 at 3.20 and 3 at 3.25 Å)"}, "lowest_mixture_of_other_formulas": [{"formula": "HfRu", "space_group": "Pm-3m", "share_of_atoms": 0.833, "formation_energy_eV_per_atom": -0.864, "structure_is_from": "the Materials Project"}, {"formula": "TaRu", "space_group": "P2/m", "share_of_atoms": 0.167, "formation_energy_eV_per_atom": -0.429, "structure_is_from": "our own calculations"}], "energy_above_that_mixture_meV_per_atom": 12}, "notes_on_the_results": {"notes": ["The relaxed crystal is itself among the listed phases, one built by analogy with a form of Hf₅Ru₆Al.", "No lower state came from starting with parallel spins."]}, "run_times": {"relaxation_and_ground_state": ["The learned potential PET-MAD, first guess at the structure, which DFT may not use (12 atoms): 7 s on 4 vCPUs (AMD EPYC).", "Our DFT code, r²SCAN single point, 4 runs (12 atoms): from 23 s (160 k-points, light settings) to 44 s (160 k-points, spin-polarised, light settings) on 4 vCPUs (Intel Xeon), summing to 2.2 min.", "Our DFT code, r²SCAN single point (12 atoms, 480 k-points): 12 s on 16 vCPUs (AMD EPYC).", "Our DFT code, r²SCAN relaxation, 2 runs (12 atoms): 11 s (192 k-points, 5 steps) and 18 s (480 k-points, 4 steps) on 16 vCPUs (AMD EPYC).", "Our DFT code, r²SCAN single point with band energies (12 atoms, 240 k-points, bands at 194 k-points): 25 s on 16 vCPUs (Intel Xeon).", "Our DFT code, r²SCAN single point with density of states (12 atoms, 135 k-points, 1,080-point k-mesh for the density of states): 22 s on 16 vCPUs (Intel Xeon).", "Our DFT code, r²SCAN+SOC single point with density of states (12 atoms, 135 k-points, 1,080-point k-mesh for the density of states): 63 s on 16 vCPUs (AMD EPYC).", "Together these used 50 vCPU-minutes."]}}